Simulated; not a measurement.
{"formula": "BaAl2O4", "space_group": "P6_3", "property": "Pockels effect", "method": {"name": "r²SCAN perturbation theory for χ⁽²⁾, the Raman tensors, the Born charges and the vibrations at Γ, in a clamped cell at 0 K and at low optical frequency", "program": "The DFT code, with our own scripts for combining those by Veithen, Gonze and Ghosez's formula", "known_error": "In our tests on ten bulk crystals with gaps over 1.5 eV in r²SCAN, a main entry was typically 16% from the measured one and 0.6 to 1.3 times it, but three or four times off against films of AlN and GaN, and other entries were rougher."}, "notes": ["r is in Voigt's notation, with x along a and z along c. Symmetry gives the entries that aren't listed, and all change sign in the inverted crystal.", "Each largest value is over all polarisations of the light and directions of the field. The field's sense, which isn't given, is the one that makes r positive, and its parts' signs follow that.", "A field E changes the refractive index n by −n³rE/2.", "The remaining notes are on the crystal's structure and ground state.", "The gap in r²SCAN is typically 20 to 30% too narrow, by our tests."], "caution": "Some of these results are doubtful; see the notes after them.", "values": {"largest_r_pm_per_V": 0.83, "largest_n3r_pm_per_V": 4.03, "largest_n3r_over_the_permittivity_along_the_field_pm_per_V": 0.37, "of_the_largest_r": {"light_polarised": "at θ = 45° from z, at any φ", "field": "at θ = 89° from z and at the light's φ plus 65°", "electrons_part_pm_per_V": 0.0, "ions_part_pm_per_V": 0.83, "clamped_permittivity_along_the_field": 10.8, "vibrations_that_give_most": [{"frequency_cm-1": 57, "part_pm_per_V": 0.88, "kinetic_energy": "49% on O and 44% on Ba"}, {"frequency_cm-1": 160, "part_pm_per_V": -0.25, "kinetic_energy": "49% on O, 27% on Al and 25% on Ba"}, {"frequency_cm-1": 86, "part_pm_per_V": 0.21, "kinetic_energy": "71% on Ba and 26% on O"}]}, "r_pm_per_V": {"r41": -0.75, "r51": 0.36, "r13": 0.04, "r33": 0.0}, "electrons_parts_pm_per_V": {"r41": 0.0, "r51": 0.0, "r13": 0.0, "r33": 0.01}, "ions_parts_pm_per_V": {"r41": -0.75, "r51": 0.36, "r13": 0.04, "r33": -0.01}, "refractive_indices_for_light_polarised": {"across c": 1.691, "along c": 1.692}}, "structure": {"cell": {"a": 10.458, "c": 8.789}, "sites": [["Ba", "2a", 0, 0, 0], ["Ba", "6c", 0.0077, 0.5009, 0.0121], ["Al", "2b", "1/3", "2/3", 0.2018], ["Al", "2b", "1/3", "2/3", 0.8009], ["Al", "6c", 0.1539, 0.3281, 0.7048], ["Al", "6c", 0.1552, 0.3311, 0.3181], ["O", "2b", "1/3", "2/3", 1.0013], ["O", "6c", -0.0031, 0.8197, 0.7342], ["O", "6c", -0.0004, 0.3136, 0.8006], ["O", "6c", 0.1112, 0.3212, 0.5114], ["O", "6c", 0.1818, 0.6846, 0.7439], ["O", "6c", 0.1792, 0.5009, 0.2565]], "relaxed_in": "r²SCAN", "starting_structure": "a measured one from the Crystallography Open Database"}, "ground_state": {"method": "r²SCAN", "program": "dft", "energy_above_hull_meV_per_atom": 0, "magnetic_order": "none"}, "notes_on_the_results": {"notes": ["The electrons' response keeps r²SCAN's own gap, which is about 4.8 eV on its k-mesh, though a mesh can miss the band edges. The cell is clamped, as above its acoustic resonances, so the part that a piezoelectric strain adds is left out.", "An error of 0.06 eV/Å² in the force constants could change the largest r by up to about 0.20 pm/V.", "The product n³r is largest for about the same light and field as r.", "The ratio of n³r to the clamped permittivity along the field is largest for about the same light and field as r."]}, "run_times": {"this_property": ["r²SCAN DFPT Raman tensors and χ⁽²⁾ with their ground state (56 atoms, 2×2×2 k-mesh, 12-point k-mesh for the density and further k-points of its own for the field's response): 3.5 min on 16 vCPUs (AMD EPYC).", "r²SCAN DFPT Γ-point phonons, permittivity and Born charges with their ground state (56 atoms, 3×3×3 k-mesh, further k-points of its own for the field's response): 6.1 min on 16 vCPUs (AMD EPYC).", "Together these used 2.6 vCPU-hours."]}}